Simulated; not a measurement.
{"material": "amorphous Ga₀.₈Y₀.₂O₁.₅ on GaN", "family": "amorphous insulators on GaN and silicon carbide", "design": {"channel": "GaN", "host": "Ga", "guest": "Y", "share": 0.2, "nitrogen": 0}, "what": "one periodic stack of amorphous Ga₀.₈Y₀.₂O₁.₅ and GaN(0001), with two interfaces", "formula": "Ga160Y10H18N120O84", "method": "Quenched from the melt with the learned potential PET-MAD, and partly relaxed in r²SCAN with the channel's inner planes held. The barriers use this stack's line-up, HSE06 edges for the channel, and dielectric-dependent PBE0 edges for the vibrating glass. The channel is two mirrored halves, whose backs are capped with hydrogen and face each other across a gap.", "check_against_measurements": {"summary": "Barriers for holes were compared with 18 photoemission values from three groups, mostly of simple oxides on GaN. A change of insulator within one group's values was 0.63 eV off, against 1.03 eV for predicting no change, but among the metal oxides alone it was hardly better than predicting no change. Barriers for electrons failed the same check (1.6 eV off, no better than no change), and oxynitrides, the interface's own dipole and the other properties are unchecked.", "properties": {"barrier for holes": {"bar": "missed, with an error in a change of 0.63 eV, where 0.5 was allowed and predicting no change gives 1.03", "least_change_taken_as_resolved": "0.65 eV"}}, "failed": {"barrier for electrons": "an error in a change of 1.63 eV, against a bar of 0.50 and 1.60 for predicting no change"}}, "known_limit": "Against 12 measured cases on GaN and SiC, ten of this method's conduction edges were within about 0.8 eV, as often high as low. MgO's was about 3 eV too low, and that of an oxide of Al and Ti 1.5 eV too high. So a change in the barrier for electrons between insulators was no better than predicting none.", "caveats": ["By our own rule, a cell is partly crystallised if its cations' strongest Bragg peak is over half a perfect crystal's. Glassy ones have 0.15 to 0.4 of it, and some lie between.", "The hybrid's gaps of these glasses can miss those of real films by about 2 eV either way. Silica's is 9.9 eV against a measured 8.9 (Afanas'ev and Stesmans, 2000), and MgO's barriers on GaN are 2.3 eV for holes and 0.1 for electrons, against a measured 1.2 and 2.8 (Supardan and colleagues, 2019)."], "against_photoemission": "This very pair wasn't compared. In the check's Ga₂O₃ on GaN, the insulator's conduction edge over the channel's valence edge is 0.38 eV below one group's measured value, and the barrier for holes is within 0.1 eV of one group's measured value. This design may miss by another amount.", "quench_ps": 14.4, "partly_crystallised": false, "strongest_bragg_peak_of_the_cations": 0.226, "barriers_ev": {"electrons": 0.736, "holes": 1.016}, "r2scan_gap_at_one_k_point_ev": 2.215, "largest_force_left_ev_angstrom": 0.113, "structure_from_learned_potential": {"lattice_angstrom": [[9.567, 5.524, 0.0], [-9.567, 5.524, 0.0], [0.0, 0.0, 46.793]], "sites_fractional": [["Ga", 0.0025, 0.5044, 0.5989], ["Ga", 0.1673, 0.8328, 0.5984], ["Ga", 0.9992, 0.0013, 0.5993], ["Ga", 0.1634, 0.3305, 0.5995], ["Ga", 0.3354, 0.6696, 0.5988], ["Ga", 0.3296, 0.1643, 0.6021], ["Ga", 0.503, 0.5018, 0.6014], ["Ga", 0.6671, 0.8364, 0.5996], ["Ga", 0.5019, 0.0024, 0.5968], ["Ga", 0.6712, 0.334, 0.5979], ["Ga", 0.8331, 0.6699, 0.5989], ["Ga", 0.8347, 0.1706, 0.598], ["N", 0.1688, 0.668, 0.585], ["N", 0.3327, 0.0021, 0.5858], ["N", 0.1659, 0.1664, 0.5859], ["N", 0.3338, 0.4989, 0.5873], ["N", 0.5011, 0.8334, 0.5848], ["N", 0.4989, 0.3317, 0.5875], ["N", 0.666, 0.6689, 0.5859], ["N", 0.834, 0.0024, 0.5857], ["N", 0.6686, 0.1683, 0.5843], ["N", 0.8371, 0.5059, 0.5851], ["N", 0.0007, 0.8354, 0.5861], ["N", 0.0007, 0.3369, 0.5853], ["Ga", 0.167, 0.6667, 0.5437], ["Ga", 0.333, 0.0009, 0.5442], ["Ga", 0.1669, 0.1666, 0.5444], ["Ga", 0.3337, 0.4997, 0.5448], ["Ga", 0.5003, 0.8329, 0.5436], ["Ga", 0.4991, 0.3328, 0.545], ["Ga", 0.6662, 0.6667, 0.5443], ["Ga", 0.8333, 1.0, 0.544], ["Ga", 0.6672, 0.1671, 0.5432], ["Ga", 0.8343, 0.5012, 0.5438], ["Ga", 0.9999, 0.8336, 0.5441], ["Ga", 0.0003, 0.334, 0.5439], ["N", 0.0, 0.5, 0.5304], ["N", 0.1667, 0.8333, 0.5304], ["N", 0.0, 0.0, 0.5304], ["N", 0.1667, 0.3333, 0.5304], ["N", 0.3333, 0.6667, 0.5304], ["N", 0.3333, 0.1667, 0.5304], ["N", 0.5, 0.5, 0.5304], ["N", 0.6667, 0.8333, 0.5304], ["N", 0.5, 0.0, 0.5304], ["N", 0.6667, 0.3333, 0.5304], ["N", 0.8333, 0.6667, 0.5304], ["N", 0.8333, 0.1667, 0.5304], ["Ga", 0.0, 0.5, 0.4886], ["Ga", 0.1667, 0.8333, 0.4886], ["Ga", 0.0, 0.0, 0.4886], ["Ga", 0.1667, 0.3333, 0.4886], ["Ga", 0.3333, 0.6667, 0.4886], ["Ga", 0.3333, 0.1667, 0.4886], ["Ga", 0.5, 0.5, 0.4886], ["Ga", 0.6667, 0.8333, 0.4886], ["Ga", 0.5, 0.0, 0.4886], ["Ga", 0.6667, 0.3333, 0.4886], ["Ga", 0.8333, 0.6667, 0.4886], ["Ga", 0.8333, 0.1667, 0.4886], ["N", 0.1667, 0.6667, 0.4749], ["N", 0.3333, 1.0, 0.4749], ["N", 0.1667, 0.1667, 0.4749], ["N", 0.3333, 0.5, 0.4749], ["N", 0.5, 0.8333, 0.4749], ["N", 0.5, 0.3333, 0.4749], ["N", 0.6667, 0.6667, 0.4749], ["N", 0.8333, 1.0, 0.4749], ["N", 0.6667, 0.1667, 0.4749], ["N", 0.8333, 0.5, 0.4749], ["N", 0.0, 0.8333, 0.4749], ["N", 1.0, 0.3333, 0.4749], ["Ga", 0.1667, 0.6667, 0.4331], ["Ga", 0.3333, 1.0, 0.4331], ["Ga", 0.1667, 0.1667, 0.4331], ["Ga", 0.3333, 0.5, 0.4331], ["Ga", 0.5, 0.8333, 0.4331], ["Ga", 0.5, 0.3333, 0.4331], ["Ga", 0.6667, 0.6667, 0.4331], ["Ga", 0.8333, 1.0, 0.4331], ["Ga", 0.6667, 0.1667, 0.4331], ["Ga", 0.8333, 0.5, 0.4331], ["Ga", 0.0, 0.8333, 0.4331], ["Ga", 1.0, 0.3333, 0.4331], ["N", 0.0, 0.5, 0.4194], ["N", 0.1667, 0.8333, 0.4194], ["N", 0.0, 0.0, 0.4194], ["N", 0.1667, 0.3333, 0.4194], ["N", 0.3333, 0.6667, 0.4194], ["N", 0.3333, 0.1667, 0.4194], ["N", 0.5, 0.5, 0.4194], ["N", 0.6667, 0.8333, 0.4194], ["N", 0.5, 0.0, 0.4194], ["N", 0.6667, 0.3333, 0.4194], ["N", 0.8333, 0.6667, 0.4194], ["N", 0.8333, 0.1667, 0.4194], ["Ga", 0.0, 0.5, 0.3776], ["Ga", 0.1667, 0.8333, 0.3776], ["Ga", 0.0, 0.0, 0.3776], ["Ga", 0.1667, 0.3333, 0.3776], ["Ga", 0.3333, 0.6667, 0.3776], ["Ga", 0.3333, 0.1667, 0.3776], ["Ga", 0.5, 0.5, 0.3776], ["Ga", 0.6667, 0.8333, 0.3776], ["Ga", 0.5, 0.0, 0.3776], ["Ga", 0.6667, 0.3333, 0.3776], ["Ga", 0.8333, 0.6667, 0.3776], ["Ga", 0.8333, 0.1667, 0.3776], ["N", 0.1667, 0.6667, 0.3639], ["N", 0.3333, 1.0, 0.3639], ["N", 0.1667, 0.1667, 0.3639], ["N", 0.3333, 0.5, 0.3639], ["N", 0.5, 0.8333, 0.3639], ["N", 0.5, 0.3333, 0.3639], ["N", 0.6667, 0.6667, 0.3639], ["N", 0.8333, 1.0, 0.3639], ["N", 0.6667, 0.1667, 0.3639], ["N", 0.8333, 0.5, 0.3639], ["N", 0.0, 0.8333, 0.3639], ["N", 1.0, 0.3333, 0.3639], ["H", 0.3333, 1.0, 0.3421], ["H", 0.1667, 0.1667, 0.3421], ["H", 0.3333, 0.5, 0.3421], ["H", 0.5, 0.8333, 0.3421], ["H", 0.6667, 0.6667, 0.3421], ["H", 0.6667, 0.1667, 0.3421], ["H", 0.8333, 0.5, 0.3421], ["H", 0.0, 0.8333, 0.3421], ["H", 1.0, 0.3333, 0.3421], ["Ga", 0.0, 0.4966, 0.999], ["Ga", 0.1658, 0.8333, 0.9972], ["Ga", 0.9954, 0.9978, 0.0025], ["Ga", 0.1684, 0.3289, 0.9987], ["Ga", 0.3301, 0.6616, 0.9988], ["Ga", 0.3322, 0.1642, 0.0], ["Ga", 0.5, 0.4961, 0.9998], ["Ga", 0.6653, 0.8267, 0.001], ["Ga", 0.5014, 0.9937, 0.9996], ["Ga", 0.6649, 0.3224, 0.0002], ["Ga", 0.8329, 0.6599, 0.001], ["Ga", 0.8369, 0.166, 0.003], ["N", 0.1652, 0.6663, 0.0123], ["N", 0.336, 0.9981, 0.0126], ["N", 0.1663, 0.1642, 0.0146], ["N", 0.3338, 0.497, 0.013], ["N", 0.4974, 0.8265, 0.0135], ["N", 0.5009, 0.3297, 0.013], ["N", 0.6663, 0.6606, 0.014], ["N", 0.8278, 0.9938, 0.0151], ["N", 0.6649, 0.1589, 0.0146], ["N", 0.832, 0.4924, 0.0136], ["N", 0.9976, 0.8291, 0.0135], ["N", 0.0062, 0.3351, 0.014], ["Ga", 0.1666, 0.6671, 0.0545], ["Ga", 0.3336, 0.9995, 0.0547], ["Ga", 0.1671, 0.1673, 0.0558], ["Ga", 0.3332, 0.4998, 0.0549], ["Ga", 0.4993, 0.8324, 0.0552], ["Ga", 0.5002, 0.3329, 0.0552], ["Ga", 0.6666, 0.6657, 0.0556], ["Ga", 0.8324, 0.9988, 0.0563], ["Ga", 0.6658, 0.1654, 0.0559], ["Ga", 0.8336, 0.4988, 0.0553], ["Ga", 0.0003, 0.8325, 0.0553], ["Ga", 0.002, 0.3347, 0.0555], ["N", 0.0, 0.5, 0.0692], ["N", 0.1667, 0.8333, 0.0692], ["N", 0.0, 0.0, 0.0692], ["N", 0.1667, 0.3333, 0.0692], ["N", 0.3333, 0.6667, 0.0692], ["N", 0.3333, 0.1667, 0.0692], ["N", 0.5, 0.5, 0.0692], ["N", 0.6667, 0.8333, 0.0692], ["N", 0.5, 0.0, 0.0692], ["N", 0.6667, 0.3333, 0.0692], ["N", 0.8333, 0.6667, 0.0692], ["N", 0.8333, 0.1667, 0.0692], ["Ga", 0.0, 0.5, 0.111], ["Ga", 0.1667, 0.8333, 0.111], ["Ga", 0.0, 0.0, 0.111], ["Ga", 0.1667, 0.3333, 0.111], ["Ga", 0.3333, 0.6667, 0.111], ["Ga", 0.3333, 0.1667, 0.111], ["Ga", 0.5, 0.5, 0.111], ["Ga", 0.6667, 0.8333, 0.111], ["Ga", 0.5, 0.0, 0.111], ["Ga", 0.6667, 0.3333, 0.111], ["Ga", 0.8333, 0.6667, 0.111], ["Ga", 0.8333, 0.1667, 0.111], ["N", 0.1667, 0.6667, 0.1247], ["N", 0.3333, 1.0, 0.1247], ["N", 0.1667, 0.1667, 0.1247], ["N", 0.3333, 0.5, 0.1247], ["N", 0.5, 0.8333, 0.1247], ["N", 0.5, 0.3333, 0.1247], ["N", 0.6667, 0.6667, 0.1247], ["N", 0.8333, 1.0, 0.1247], ["N", 0.6667, 0.1667, 0.1247], ["N", 0.8333, 0.5, 0.1247], ["N", 0.0, 0.8333, 0.1247], ["N", 1.0, 0.3333, 0.1247], ["Ga", 0.1667, 0.6667, 0.1665], ["Ga", 0.3333, 1.0, 0.1665], ["Ga", 0.1667, 0.1667, 0.1665], ["Ga", 0.3333, 0.5, 0.1665], ["Ga", 0.5, 0.8333, 0.1665], ["Ga", 0.5, 0.3333, 0.1665], ["Ga", 0.6667, 0.6667, 0.1665], ["Ga", 0.8333, 1.0, 0.1665], ["Ga", 0.6667, 0.1667, 0.1665], ["Ga", 0.8333, 0.5, 0.1665], ["Ga", 0.0, 0.8333, 0.1665], ["Ga", 1.0, 0.3333, 0.1665], ["N", 0.0, 0.5, 0.1802], ["N", 0.1667, 0.8333, 0.1802], ["N", 0.0, 0.0, 0.1802], ["N", 0.1667, 0.3333, 0.1802], ["N", 0.3333, 0.6667, 0.1802], ["N", 0.3333, 0.1667, 0.1802], ["N", 0.5, 0.5, 0.1802], ["N", 0.6667, 0.8333, 0.1802], ["N", 0.5, 0.0, 0.1802], ["N", 0.6667, 0.3333, 0.1802], ["N", 0.8333, 0.6667, 0.1802], ["N", 0.8333, 0.1667, 0.1802], ["Ga", 0.0, 0.5, 0.222], ["Ga", 0.1667, 0.8333, 0.222], ["Ga", 0.0, 0.0, 0.222], ["Ga", 0.1667, 0.3333, 0.222], ["Ga", 0.3333, 0.6667, 0.222], ["Ga", 0.3333, 0.1667, 0.222], ["Ga", 0.5, 0.5, 0.222], ["Ga", 0.6667, 0.8333, 0.222], ["Ga", 0.5, 0.0, 0.222], ["Ga", 0.6667, 0.3333, 0.222], ["Ga", 0.8333, 0.6667, 0.222], ["Ga", 0.8333, 0.1667, 0.222], ["N", 0.1667, 0.6667, 0.2357], ["N", 0.3333, 1.0, 0.2357], ["N", 0.1667, 0.1667, 0.2357], ["N", 0.3333, 0.5, 0.2357], ["N", 0.5, 0.8333, 0.2357], ["N", 0.5, 0.3333, 0.2357], ["N", 0.6667, 0.6667, 0.2357], ["N", 0.8333, 1.0, 0.2357], ["N", 0.6667, 0.1667, 0.2357], ["N", 0.8333, 0.5, 0.2357], ["N", 0.0, 0.8333, 0.2357], ["N", 1.0, 0.3333, 0.2357], ["H", 0.3333, 1.0, 0.2575], ["H", 0.1667, 0.1667, 0.2575], ["H", 0.3333, 0.5, 0.2575], ["H", 0.5, 0.8333, 0.2575], ["H", 0.6667, 0.6667, 0.2575], ["H", 0.6667, 0.1667, 0.2575], ["H", 0.8333, 0.5, 0.2575], ["H", 0.0, 0.8333, 0.2575], ["H", 1.0, 0.3333, 0.2575], ["Ga", 0.0543, 0.0824, 0.7264], ["Ga", 0.0236, 0.6702, 0.668], ["Ga", 0.1413, 0.1996, 0.789], ["O", 0.3208, 0.2707, 0.8043], ["O", 0.3158, 0.9758, 0.681], ["O", 0.3348, 0.6813, 0.6386], ["O", 0.0119, 0.8303, 0.6779], ["O", 0.6455, 0.3872, 0.7624], ["O", 0.4313, 0.0712, 0.7926], ["O", 0.521, 0.7792, 0.9075], ["O", 0.0525, 0.6397, 0.84], ["O", 0.5035, 0.8894, 0.6823], ["O", 0.4896, 0.7849, 0.7925], ["Ga", 0.696, 0.1318, 0.9437], ["Ga", 0.1686, 0.9931, 0.6635], ["Ga", 0.3952, 0.4616, 0.8129], ["Ga", 0.9676, 0.1364, 0.9386], ["O", 0.7166, 0.6849, 0.9067], ["O", 0.3082, 0.4866, 0.6784], ["O", 0.8428, 0.3746, 0.8091], ["Ga", 0.7884, 0.0927, 0.712], ["O", 0.9626, 0.1905, 0.7293], ["Ga", 0.5906, 0.2804, 0.8976], ["Y", 0.4017, 0.6221, 0.875], ["Ga", 0.347, 0.3396, 0.9407], ["O", 0.3067, 0.4237, 0.9069], ["O", 0.9897, 0.5012, 0.9589], ["O", 0.8246, 0.6738, 0.639], ["Ga", 0.8192, 0.432, 0.7748], ["O", 0.8942, 0.6254, 0.7837], ["O", 0.0203, 0.5128, 0.6391], ["O", 0.5024, 0.4895, 0.9589], ["O", 0.5361, 0.9813, 0.9597], ["O", 0.7871, 0.8059, 0.8055], ["Ga", 0.8186, 0.4695, 0.9466], ["Ga", 0.6934, 0.4975, 0.655], ["Ga", 0.5942, 0.4295, 0.8436], ["O", 0.1361, 0.3184, 0.6388], ["O", 0.4321, 0.2798, 0.9098], ["O", 0.7115, 0.7369, 0.6902], ["O", 0.1316, 0.1315, 0.688], ["Ga", 0.1686, 0.4988, 0.6598], ["O", 0.1827, 0.3348, 0.9588], ["O", 0.9951, 0.016, 0.9636], ["O", 0.6741, 0.9461, 0.7342], ["O", 0.8315, 0.1765, 0.6381], ["Ga", 0.851, 0.838, 0.6634], ["O", 0.8003, 0.6195, 0.9614], ["O", 0.5268, 0.5122, 0.6408], ["O", 0.5444, 0.2548, 0.8576], ["O", 0.5093, 0.9975, 0.6356], ["Ga", 0.8922, 0.4732, 0.844], ["Ga", 0.0025, 0.1629, 0.6607], ["O", 0.1665, 0.514, 0.7373], ["O", 0.2196, 0.6258, 0.8906], ["O", 0.3598, 0.5019, 0.7744], ["O", 0.9887, 0.9977, 0.6396], ["O", 0.9312, 0.8819, 0.8635], ["O", 0.0984, 0.0709, 0.9152], ["O", 0.6552, 0.6562, 0.7517], ["O", 0.8205, 0.0734, 0.8614], ["O", 0.0734, 0.3249, 0.7891], ["Ga", 0.337, 0.7211, 0.8161], ["O", 0.6733, 0.8522, 0.6393], ["O", 0.1854, 0.1475, 0.7547], ["O", 0.9992, 0.2848, 0.9137], ["O", 0.4337, 0.3677, 0.7261], ["O", 0.8675, 0.386, 0.74], ["Y", 0.8888, 0.2011, 0.8226], ["Ga", 0.6631, 0.6467, 0.9443], ["Ga", 0.0663, 0.7162, 0.8042], ["Y", 0.6688, 0.3463, 0.7166], ["O", 0.3118, 0.1731, 0.9607], ["O", 0.8549, 0.5078, 0.6806], ["Ga", 0.6678, 0.0144, 0.6568], ["Y", 0.3563, 0.3212, 0.6769], ["Y", 0.4174, 0.2238, 0.7654], ["O", 0.2256, 0.9295, 0.8767], ["O", 0.7756, 0.5445, 0.8543], ["O", 0.33, 0.6656, 0.959], ["Ga", 0.1596, 0.7389, 0.8741], ["O", 0.8566, 0.1813, 0.9645], ["O", 0.9024, 0.3377, 0.8618], ["O", 0.6438, 0.7885, 0.9615], ["O", 0.3508, 0.8447, 0.736], ["O", 0.1729, 0.8259, 0.6381], ["O", 0.5854, 0.5055, 0.8083], ["Ga", 0.2918, 0.6772, 0.7187], ["O", 0.3295, 0.8356, 0.8418], ["O", 0.6816, 0.2968, 0.961], ["Ga", 0.7314, 0.6405, 0.7859], ["Y", 0.5357, 0.977, 0.7694], ["O", 0.7169, 0.3586, 0.6358], ["Ga", 0.8474, 0.3428, 0.6607], ["Ga", 0.1901, 0.5002, 0.7768], ["O", 0.7209, 0.1878, 0.6887], ["Ga", 0.4347, 0.9805, 0.7085], ["O", 0.5703, 0.3738, 0.6803], ["Ga", 0.1494, 0.0094, 0.9475], ["Ga", 0.4958, 0.8064, 0.9442], ["Ga", 0.0077, 0.3725, 0.7222], ["Ga", 0.6519, 0.859, 0.8153], ["O", 0.1117, 0.8958, 0.8123], ["O", 0.2188, 0.152, 0.8592], ["O", 0.2929, 0.1507, 0.641], ["O", 0.001, 0.0836, 0.8123], ["O", 0.9226, 0.9073, 0.733], ["Ga", 0.7373, 0.8146, 0.7279], ["O", 0.67, 0.1742, 0.9063], ["O", 0.7079, 0.0355, 0.8014], ["Y", 0.1517, 0.4938, 0.9292], ["O", 0.1639, 0.8641, 0.9593], ["Y", 0.7345, 0.8809, 0.8859], ["Y", 0.3365, 0.0434, 0.836], ["Ga", 0.9595, 0.9114, 0.8244], ["Ga", 0.1028, 0.9927, 0.8812], ["Ga", 0.345, 0.8531, 0.6554], ["O", 0.0086, 0.6902, 0.8988], ["O", 0.1889, 0.6617, 0.7885], ["O", 0.4528, 0.6625, 0.7183], ["Ga", 0.3266, 0.3021, 0.8812], ["O", 0.5188, 0.1298, 0.7326], ["O", 0.7462, 0.4494, 0.9103], ["Ga", 0.8311, 0.6249, 0.8914], ["O", 0.0067, 0.353, 0.6821], ["O", 0.1873, 0.6654, 0.6841], ["O", 0.5892, 0.7762, 0.8498], ["O", 0.8353, 0.0236, 0.6794], ["O", 0.4437, 0.447, 0.8558], ["Y", 0.5071, 0.6805, 0.6707], ["Ga", 0.8439, 0.1998, 0.8899], ["O", 0.7889, 0.0364, 0.92], ["O", 0.3051, 0.5489, 0.8288], ["Ga", 0.4649, 0.5336, 0.7413]]}, "structure_after_r2scan": {"lattice_angstrom": [[9.567, 5.524, 0.0], [-9.567, 5.524, 0.0], [0.0, 0.0, 46.793]], "sites_fractional": [["Ga", 0.003, 0.5053, 0.599], ["Ga", 0.1672, 0.8338, 0.5987], ["Ga", 0.9991, 0.0022, 0.5996], ["Ga", 0.1632, 0.3312, 0.5998], ["Ga", 0.3356, 0.6711, 0.5991], ["Ga", 0.3296, 0.1656, 0.6025], ["Ga", 0.5024, 0.5027, 0.6013], ["Ga", 0.6667, 0.8375, 0.5996], ["Ga", 0.5023, 0.0042, 0.5967], ["Ga", 0.6707, 0.3352, 0.5987], ["Ga", 0.8325, 0.6709, 0.5991], ["Ga", 0.8347, 0.1721, 0.5982], ["N", 0.1688, 0.6692, 0.5851], ["N", 0.3326, 0.0031, 0.586], ["N", 0.1659, 0.1671, 0.5862], ["N", 0.3331, 0.5001, 0.5874], ["N", 0.501, 0.8349, 0.5848], ["N", 0.4989, 0.3326, 0.5877], ["N", 0.6659, 0.6701, 0.5859], ["N", 0.8343, 0.0039, 0.5858], ["N", 0.669, 0.1705, 0.5845], ["N", 0.8368, 0.5065, 0.5855], ["N", 0.0007, 0.8363, 0.5863], ["N", 0.001, 0.3379, 0.5854], ["Ga", 0.167, 0.6669, 0.5438], ["Ga", 0.3329, 0.0011, 0.5443], ["Ga", 0.1669, 0.1667, 0.5445], ["Ga", 0.3335, 0.4999, 0.5449], ["Ga", 0.5003, 0.833, 0.5437], ["Ga", 0.4991, 0.3328, 0.5452], ["Ga", 0.6662, 0.6669, 0.5443], ["Ga", 0.8334, 0.0003, 0.5441], ["Ga", 0.6673, 0.1675, 0.5433], ["Ga", 0.8342, 0.5012, 0.544], ["Ga", 1.0, 0.8337, 0.5443], ["Ga", 0.0004, 0.3341, 0.5439], ["N", 0.0, 0.5, 0.5304], ["N", 0.1667, 0.8333, 0.5304], ["N", 0.0, 0.0, 0.5304], ["N", 0.1667, 0.3333, 0.5304], ["N", 0.3333, 0.6667, 0.5304], ["N", 0.3333, 0.1667, 0.5304], ["N", 0.5, 0.5, 0.5304], ["N", 0.6667, 0.8333, 0.5304], ["N", 0.5, 0.0, 0.5304], ["N", 0.6667, 0.3333, 0.5304], ["N", 0.8333, 0.6667, 0.5304], ["N", 0.8333, 0.1667, 0.5304], ["Ga", 0.0, 0.5, 0.4886], ["Ga", 0.1667, 0.8333, 0.4886], ["Ga", 0.0, 0.0, 0.4886], ["Ga", 0.1667, 0.3333, 0.4886], ["Ga", 0.3333, 0.6667, 0.4886], ["Ga", 0.3333, 0.1667, 0.4886], ["Ga", 0.5, 0.5, 0.4886], ["Ga", 0.6667, 0.8333, 0.4886], ["Ga", 0.5, 0.0, 0.4886], ["Ga", 0.6667, 0.3333, 0.4886], ["Ga", 0.8333, 0.6667, 0.4886], ["Ga", 0.8333, 0.1667, 0.4886], ["N", 0.1667, 0.6667, 0.4749], ["N", 0.3333, 1.0, 0.4749], ["N", 0.1667, 0.1667, 0.4749], ["N", 0.3333, 0.5, 0.4749], ["N", 0.5, 0.8333, 0.4749], ["N", 0.5, 0.3333, 0.4749], ["N", 0.6667, 0.6667, 0.4749], ["N", 0.8333, 1.0, 0.4749], ["N", 0.6667, 0.1667, 0.4749], ["N", 0.8333, 0.5, 0.4749], ["N", 0.0, 0.8333, 0.4749], ["N", 1.0, 0.3333, 0.4749], ["Ga", 0.1667, 0.6667, 0.4331], ["Ga", 0.3333, 1.0, 0.4331], ["Ga", 0.1667, 0.1667, 0.4331], ["Ga", 0.3333, 0.5, 0.4331], ["Ga", 0.5, 0.8333, 0.4331], ["Ga", 0.5, 0.3333, 0.4331], ["Ga", 0.6667, 0.6667, 0.4331], ["Ga", 0.8333, 1.0, 0.4331], ["Ga", 0.6667, 0.1667, 0.4331], ["Ga", 0.8333, 0.5, 0.4331], ["Ga", 0.0, 0.8333, 0.4331], ["Ga", 1.0, 0.3333, 0.4331], ["N", 0.0, 0.5, 0.4194], ["N", 0.1667, 0.8333, 0.4194], ["N", 0.0, 0.0, 0.4194], ["N", 0.1667, 0.3333, 0.4194], ["N", 0.3333, 0.6667, 0.4194], ["N", 0.3333, 0.1667, 0.4194], ["N", 0.5, 0.5, 0.4194], ["N", 0.6667, 0.8333, 0.4194], ["N", 0.5, 0.0, 0.4194], ["N", 0.6667, 0.3333, 0.4194], ["N", 0.8333, 0.6667, 0.4194], ["N", 0.8333, 0.1667, 0.4194], ["Ga", 0.0, 0.5, 0.3776], ["Ga", 0.1667, 0.8333, 0.3776], ["Ga", 0.0, 0.0, 0.3776], ["Ga", 0.1667, 0.3333, 0.3776], ["Ga", 0.3333, 0.6667, 0.3776], ["Ga", 0.3333, 0.1667, 0.3776], ["Ga", 0.5, 0.5, 0.3776], ["Ga", 0.6667, 0.8333, 0.3776], ["Ga", 0.5, 0.0, 0.3776], ["Ga", 0.6667, 0.3333, 0.3776], ["Ga", 0.8333, 0.6667, 0.3776], ["Ga", 0.8333, 0.1667, 0.3776], ["N", 0.1667, 0.6667, 0.3639], ["N", 0.3333, 1.0, 0.3639], ["N", 0.1667, 0.1667, 0.3639], ["N", 0.3333, 0.5, 0.3639], ["N", 0.5, 0.8333, 0.3639], ["N", 0.5, 0.3333, 0.3639], ["N", 0.6667, 0.6667, 0.3639], ["N", 0.8333, 1.0, 0.3639], ["N", 0.6667, 0.1667, 0.3639], ["N", 0.8333, 0.5, 0.3639], ["N", 0.0, 0.8333, 0.3639], ["N", 1.0, 0.3333, 0.3639], ["H", 0.3333, 1.0, 0.3421], ["H", 0.1667, 0.1667, 0.3421], ["H", 0.3333, 0.5, 0.3421], ["H", 0.5, 0.8333, 0.3421], ["H", 0.6667, 0.6667, 0.3421], ["H", 0.6667, 0.1667, 0.3421], ["H", 0.8333, 0.5, 0.3421], ["H", 0.0, 0.8333, 0.3421], ["H", 1.0, 0.3333, 0.3421], ["Ga", 0.0, 0.4981, 0.9991], ["Ga", 0.1658, 0.8352, 0.9973], ["Ga", 0.9957, 0.9993, 0.0023], ["Ga", 0.1681, 0.3302, 0.9987], ["Ga", 0.3305, 0.6631, 0.999], ["Ga", 0.3323, 0.1658, 0.0], ["Ga", 0.5001, 0.4975, 0.9998], ["Ga", 0.6654, 0.8278, 0.0012], ["Ga", 0.5023, 0.9954, 0.9998], ["Ga", 0.6655, 0.324, 0.0003], ["Ga", 0.8327, 0.6612, 0.0011], ["Ga", 0.8372, 0.1675, 0.0031], ["N", 0.1655, 0.668, 0.0123], ["N", 0.3366, 0.9998, 0.0125], ["N", 0.1664, 0.1656, 0.0147], ["N", 0.3341, 0.4983, 0.013], ["N", 0.4977, 0.8279, 0.0137], ["N", 0.5013, 0.3312, 0.013], ["N", 0.6662, 0.6617, 0.0142], ["N", 0.8282, 0.9953, 0.015], ["N", 0.6655, 0.1605, 0.0147], ["N", 0.8324, 0.4939, 0.0138], ["N", 0.9975, 0.8306, 0.0135], ["N", 0.0064, 0.3366, 0.0141], ["Ga", 0.1665, 0.6673, 0.0545], ["Ga", 0.3337, 0.9998, 0.0547], ["Ga", 0.1671, 0.1675, 0.0557], ["Ga", 0.3332, 0.4998, 0.0549], ["Ga", 0.4993, 0.8326, 0.0553], ["Ga", 0.5002, 0.3331, 0.0551], ["Ga", 0.6665, 0.6658, 0.0557], ["Ga", 0.8324, 0.999, 0.0562], ["Ga", 0.6658, 0.1656, 0.0559], ["Ga", 0.8335, 0.499, 0.0554], ["Ga", 0.0002, 0.8328, 0.0552], ["Ga", 0.0022, 0.335, 0.0555], ["N", 0.0, 0.5, 0.0692], ["N", 0.1667, 0.8333, 0.0692], ["N", 0.0, 0.0, 0.0692], ["N", 0.1667, 0.3333, 0.0692], ["N", 0.3333, 0.6667, 0.0692], ["N", 0.3333, 0.1667, 0.0692], ["N", 0.5, 0.5, 0.0692], ["N", 0.6667, 0.8333, 0.0692], ["N", 0.5, 0.0, 0.0692], ["N", 0.6667, 0.3333, 0.0692], ["N", 0.8333, 0.6667, 0.0692], ["N", 0.8333, 0.1667, 0.0692], ["Ga", 0.0, 0.5, 0.111], ["Ga", 0.1667, 0.8333, 0.111], ["Ga", 0.0, 0.0, 0.111], ["Ga", 0.1667, 0.3333, 0.111], ["Ga", 0.3333, 0.6667, 0.111], ["Ga", 0.3333, 0.1667, 0.111], ["Ga", 0.5, 0.5, 0.111], ["Ga", 0.6667, 0.8333, 0.111], ["Ga", 0.5, 0.0, 0.111], ["Ga", 0.6667, 0.3333, 0.111], ["Ga", 0.8333, 0.6667, 0.111], ["Ga", 0.8333, 0.1667, 0.111], ["N", 0.1667, 0.6667, 0.1247], ["N", 0.3333, 1.0, 0.1247], ["N", 0.1667, 0.1667, 0.1247], ["N", 0.3333, 0.5, 0.1247], ["N", 0.5, 0.8333, 0.1247], ["N", 0.5, 0.3333, 0.1247], ["N", 0.6667, 0.6667, 0.1247], ["N", 0.8333, 1.0, 0.1247], ["N", 0.6667, 0.1667, 0.1247], ["N", 0.8333, 0.5, 0.1247], ["N", 0.0, 0.8333, 0.1247], ["N", 1.0, 0.3333, 0.1247], ["Ga", 0.1667, 0.6667, 0.1665], ["Ga", 0.3333, 1.0, 0.1665], ["Ga", 0.1667, 0.1667, 0.1665], ["Ga", 0.3333, 0.5, 0.1665], ["Ga", 0.5, 0.8333, 0.1665], ["Ga", 0.5, 0.3333, 0.1665], ["Ga", 0.6667, 0.6667, 0.1665], ["Ga", 0.8333, 1.0, 0.1665], ["Ga", 0.6667, 0.1667, 0.1665], ["Ga", 0.8333, 0.5, 0.1665], ["Ga", 0.0, 0.8333, 0.1665], ["Ga", 1.0, 0.3333, 0.1665], ["N", 0.0, 0.5, 0.1802], ["N", 0.1667, 0.8333, 0.1802], ["N", 0.0, 0.0, 0.1802], ["N", 0.1667, 0.3333, 0.1802], ["N", 0.3333, 0.6667, 0.1802], ["N", 0.3333, 0.1667, 0.1802], ["N", 0.5, 0.5, 0.1802], ["N", 0.6667, 0.8333, 0.1802], ["N", 0.5, 0.0, 0.1802], ["N", 0.6667, 0.3333, 0.1802], ["N", 0.8333, 0.6667, 0.1802], ["N", 0.8333, 0.1667, 0.1802], ["Ga", 0.0, 0.5, 0.222], ["Ga", 0.1667, 0.8333, 0.222], ["Ga", 0.0, 0.0, 0.222], ["Ga", 0.1667, 0.3333, 0.222], ["Ga", 0.3333, 0.6667, 0.222], ["Ga", 0.3333, 0.1667, 0.222], ["Ga", 0.5, 0.5, 0.222], ["Ga", 0.6667, 0.8333, 0.222], ["Ga", 0.5, 0.0, 0.222], ["Ga", 0.6667, 0.3333, 0.222], ["Ga", 0.8333, 0.6667, 0.222], ["Ga", 0.8333, 0.1667, 0.222], ["N", 0.1667, 0.6667, 0.2357], ["N", 0.3333, 1.0, 0.2357], ["N", 0.1667, 0.1667, 0.2357], ["N", 0.3333, 0.5, 0.2357], ["N", 0.5, 0.8333, 0.2357], ["N", 0.5, 0.3333, 0.2357], ["N", 0.6667, 0.6667, 0.2357], ["N", 0.8333, 1.0, 0.2357], ["N", 0.6667, 0.1667, 0.2357], ["N", 0.8333, 0.5, 0.2357], ["N", 0.0, 0.8333, 0.2357], ["N", 1.0, 0.3333, 0.2357], ["H", 0.3333, 1.0, 0.2575], ["H", 0.1667, 0.1667, 0.2575], ["H", 0.3333, 0.5, 0.2575], ["H", 0.5, 0.8333, 0.2575], ["H", 0.6667, 0.6667, 0.2575], ["H", 0.6667, 0.1667, 0.2575], ["H", 0.8333, 0.5, 0.2575], ["H", 0.0, 0.8333, 0.2575], ["H", 1.0, 0.3333, 0.2575], ["Ga", 0.0535, 0.084, 0.7269], ["Ga", 0.0268, 0.6729, 0.6689], ["Ga", 0.1403, 0.2045, 0.7895], ["O", 0.3208, 0.2785, 0.8043], ["O", 0.3178, 0.9789, 0.6814], ["O", 0.3364, 0.6859, 0.6388], ["O", 0.0137, 0.832, 0.6785], ["O", 0.6456, 0.3904, 0.7616], ["O", 0.4313, 0.0774, 0.7931], ["O", 0.5235, 0.7838, 0.9078], ["O", 0.0516, 0.6473, 0.8402], ["O", 0.5066, 0.8945, 0.6822], ["O", 0.4896, 0.7937, 0.793], ["Ga", 0.698, 0.1344, 0.9434], ["Ga", 0.1705, 0.9943, 0.6636], ["Ga", 0.3957, 0.4688, 0.8128], ["Ga", 0.971, 0.1435, 0.9386], ["O", 0.72, 0.692, 0.9071], ["O", 0.3093, 0.4886, 0.6785], ["O", 0.8417, 0.3818, 0.8091], ["Ga", 0.7908, 0.0975, 0.712], ["O", 0.9641, 0.195, 0.7296], ["Ga", 0.5907, 0.2852, 0.8974], ["Y", 0.4035, 0.6289, 0.8749], ["Ga", 0.3461, 0.343, 0.9405], ["O", 0.3081, 0.4297, 0.9071], ["O", 0.9901, 0.5043, 0.9591], ["O", 0.8233, 0.6771, 0.6392], ["Ga", 0.82, 0.4409, 0.7748], ["O", 0.8924, 0.6326, 0.7843], ["O", 0.0205, 0.5127, 0.6392], ["O", 0.5014, 0.4921, 0.9591], ["O", 0.5393, 0.9841, 0.9601], ["O", 0.7861, 0.8122, 0.8062], ["Ga", 0.819, 0.4724, 0.9465], ["Ga", 0.6933, 0.502, 0.6555], ["Ga", 0.5936, 0.4336, 0.843], ["O", 0.136, 0.3184, 0.6392], ["O", 0.4317, 0.2836, 0.9098], ["O", 0.7126, 0.743, 0.6902], ["O", 0.1316, 0.1327, 0.6884], ["Ga", 0.1689, 0.5002, 0.6604], ["O", 0.1807, 0.3366, 0.9588], ["O", 0.9955, 0.0192, 0.9635], ["O", 0.6737, 0.9524, 0.7342], ["O", 0.8304, 0.1804, 0.6382], ["Ga", 0.8532, 0.839, 0.6636], ["O", 0.7985, 0.6203, 0.9619], ["O", 0.5261, 0.5131, 0.6406], ["O", 0.5435, 0.2595, 0.8576], ["O", 0.5118, 0.003, 0.6356], ["Ga", 0.8921, 0.4804, 0.8438], ["Ga", 0.0056, 0.1641, 0.6612], ["O", 0.1697, 0.5184, 0.7374], ["O", 0.2233, 0.6332, 0.8907], ["O", 0.362, 0.5132, 0.7748], ["O", 0.9896, 0.9985, 0.64], ["O", 0.9321, 0.8875, 0.864], ["O", 0.1009, 0.0794, 0.9153], ["O", 0.6526, 0.6611, 0.7518], ["O", 0.8195, 0.0795, 0.8613], ["O", 0.0741, 0.3314, 0.7895], ["Ga", 0.3361, 0.7274, 0.8162], ["O", 0.673, 0.8551, 0.6391], ["O", 0.1809, 0.1448, 0.7558], ["O", 0.9988, 0.2915, 0.9137], ["O", 0.4167, 0.3657, 0.7271], ["O", 0.8732, 0.3938, 0.7405], ["Y", 0.8882, 0.2088, 0.8226], ["Ga", 0.6627, 0.6485, 0.9441], ["Ga", 0.0659, 0.7237, 0.8043], ["Y", 0.6756, 0.3487, 0.7167], ["O", 0.3114, 0.1769, 0.9608], ["O", 0.858, 0.5112, 0.6807], ["Ga", 0.6701, 0.0171, 0.6565], ["Y", 0.3568, 0.324, 0.678], ["Y", 0.4155, 0.2285, 0.7653], ["O", 0.2244, 0.9338, 0.8778], ["O", 0.7736, 0.5488, 0.8545], ["O", 0.3308, 0.6688, 0.9593], ["Ga", 0.1599, 0.7439, 0.8745], ["O", 0.8578, 0.1843, 0.9647], ["O", 0.9016, 0.3451, 0.862], ["O", 0.6427, 0.7887, 0.9619], ["O", 0.3532, 0.8484, 0.7364], ["O", 0.1749, 0.8289, 0.6385], ["O", 0.5858, 0.5108, 0.808], ["Ga", 0.2935, 0.6816, 0.719], ["O", 0.329, 0.8413, 0.8422], ["O", 0.6842, 0.2997, 0.9613], ["Ga", 0.7305, 0.6492, 0.786], ["Y", 0.5368, 0.985, 0.7698], ["O", 0.7114, 0.3591, 0.637], ["Ga", 0.8499, 0.347, 0.6607], ["Ga", 0.1902, 0.5065, 0.777], ["O", 0.7246, 0.1953, 0.6893], ["Ga", 0.4373, 0.9837, 0.7088], ["O", 0.5764, 0.3989, 0.6836], ["Ga", 0.1501, 0.0137, 0.9472], ["Ga", 0.497, 0.8093, 0.9443], ["Ga", 0.0108, 0.3772, 0.7224], ["Ga", 0.6518, 0.8674, 0.8156], ["O", 0.1118, 0.9027, 0.813], ["O", 0.2217, 0.1585, 0.8593], ["O", 0.2953, 0.1529, 0.6415], ["O", 0.0016, 0.0914, 0.8135], ["O", 0.9188, 0.91, 0.7334], ["Ga", 0.7336, 0.8183, 0.7278], ["O", 0.6703, 0.1795, 0.9064], ["O", 0.7079, 0.0435, 0.8016], ["Y", 0.152, 0.5009, 0.9288], ["O", 0.1628, 0.8677, 0.9595], ["Y", 0.7369, 0.8872, 0.8859], ["Y", 0.3385, 0.0485, 0.8365], ["Ga", 0.9593, 0.9183, 0.8247], ["Ga", 0.1045, 0.001, 0.8811], ["Ga", 0.3499, 0.8595, 0.6552], ["O", 0.007, 0.6847, 0.8993], ["O", 0.1866, 0.6664, 0.7889], ["O", 0.4548, 0.6675, 0.7178], ["Ga", 0.3287, 0.3092, 0.8811], ["O", 0.5189, 0.1344, 0.7326], ["O", 0.742, 0.4541, 0.9107], ["Ga", 0.8316, 0.6291, 0.8914], ["O", 0.0086, 0.3558, 0.6825], ["O", 0.1869, 0.6655, 0.6846], ["O", 0.5902, 0.7853, 0.8502], ["O", 0.8366, 0.0286, 0.6794], ["O", 0.4459, 0.4538, 0.8559], ["Y", 0.508, 0.6823, 0.6704], ["Ga", 0.8445, 0.206, 0.8897], ["O", 0.7905, 0.0416, 0.9202], ["O", 0.3067, 0.5566, 0.8292], ["Ga", 0.4621, 0.5369, 0.7412]]}, "definitions": "The barrier for holes is the channel's valence edge less the insulator's, and that for electrons is the insulator's conduction edge less the channel's. By our own rule, the glass's valence edge passes over one filled level for every 20 anions, which in oxides usually puts it 0.2 to 0.7 eV under the highest, and with nitrogen can put it further. Its conduction edge passes over up to as many empty levels that are spread over fewer than ten atoms.", "run_times": ["r²SCAN and HSE06 on the channel's crystal (4 atoms): 11 s on 16 vCPUs (Intel Xeon).", "melt, quench and vibrations of the glass with PET-MAD, 6 runs (115 atoms): 2,628 to 3,649 s each on 4 vCPUs (AMD EPYC).", "r²SCAN relaxation of the glass in the DFT code, 6 runs (115 atoms): 201 to 495 s each on 16 vCPUs (AMD EPYC).", "levels of the glass in the DFT code, once with HSE06 and twice with dielectric-dependent PBE0, 6 runs (115 atoms): 337 to 720 s each on 16 vCPUs (AMD EPYC, Intel Xeon).", "melt and quench of the insulator on the channel with PET-MAD, 10 runs (302 atoms): 763 to 1,830 s each on 16 vCPUs (AMD EPYC, Intel Xeon).", "r²SCAN relaxation of the stack in the DFT code, 10 runs (392 atoms): 367 to 997 s each on 16 vCPUs (Intel Xeon)."]}